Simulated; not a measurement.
{"film": "amorphous In₂O₃", "defect": "one added H", "method": "Plane-wave PAW DFT in VASP 6.6.1, with the potentials In_d, Ga_d_GW, Zn, O and H, at 450 eV, in a periodic amorphous cell of about 72 metal atoms, made self-consistent at the one k-point (¼, ¼, ¼). Each run begins with a rough one in PBEsol, which in a charged cell gives a BRMIX warning, as it starts from neutral atoms. Every run is a single point at a structure that r²SCAN relaxed in our DFT code, in a cell that a learned potential had quenched. A defect's structure is a minimum from a search about one site. It needn't be the lowest there, nor its charge the stable one. The cell has one defect for about 100 O, and a uniform background cancels any charge. Its O are matched to the perfect film's by the least movement, which also names any vacant site, and a distance from the defect is from the nearest of that site and its H. r²SCAN and LAK are meta-GGAs, and HSE06 is a screened hybrid. A quadrupole coupling, as NMR sees it, is C_Q = eQV_zz/h, where V_zz is the largest principal value in size of the electric field gradient at the nucleus, with the atoms at rest and no spin. η is that tensor's asymmetry, from 0 to 1, and near 1 the sign of C_Q means little. Q is 2.85783 for ²H, −25.58 for ¹⁷O, 772 for ¹¹⁵In, 107 for ⁷¹Ga and 122 for ⁶⁷Zn, in mb (Pyykkö, Mol. Phys. 116, 1328, 2018), the last good to 8%. The cores are frozen, so their polarisation is left out. The atoms described are any H, any hydroxyl's O, the nearest metal to any H on metal and, where electrons are trapped, the nearby metal or pair of metals whose spheres gain most s electrons in r²SCAN. Beside an H, those must also match the metals that hold the electrons in our DFT code. If that leaves no O or no metal, the most changed one is added, which is that within 4 Å whose 1s level the defect moves most, up or down. In, Ga and Zn count as bonded to O within 2.65, 2.35 and 2.5 Å, and to H within 2.45, 2.2 and 2.25, and H to O within 1.3.", "film's_making": "The film is modelled by 7 cubic, periodic and stoichiometric cells of 180 atoms, with no surface and no hydrogen of their own. A learned potential cooled each from a melt, at 30 K/ps from 1,900 to 700 K, at no pressure. Most compositions were cooled more slowly, but those like this one then tend to crystallise. 5 more of this film's cells were dropped for beginning to crystallise. r²SCAN relaxed the cells to zero pressure, though a cube keeps a shear stress of about 1 GPa, and aged them: it put a vacancy (neutral, and +2) or a proton at each O, or a hydride beside each metal atom, relaxed, undid that and relaxed again, and kept any form that was over 0.04 eV lower with no O–O or metal–metal bond. A wider search can still find lower ones. A sputtered or ALD film isn't made so, and its structure may differ.", "known_errors": "Against PySCF's r²SCAN with all electrons in 11 small molecules, the gradients at In, Ga and Zn were on average 10 to 12% too small with the usual potentials, and 2 to 4% with semicore ones, which free the next s and p shells. With either they were about 4% too small at O, and 3% too large at H. In four cells of amorphous InGaZnO₄, semicore potentials raised In's by 10%, Ga's by 9% and Zn's by 4%. No value here is corrected for that. In five defects' cells with the usual potentials, a cutoff of 600 eV or four k-points moved an element's in r²SCAN by under 1% on average. No larger cell was tried, and no second code has repeated a film.", "lab_check": "Against seven measured couplings of Zn, Ga and O in crystalline oxides and hydroxides, r²SCAN's median miss was 20%, which misses our bar of 15%, LAK's 20% and HSE06's 18%. r²SCAN's were 20 to 26% too small at three Ga, 43% at the one Zn, and up to 17% too large at three O. With semicore potentials, which we tried afterwards, its median miss was 18%. We found none at In or H, or in a film.", "series": "Quadrupole couplings: added H atoms in amorphous In₂O₃", "cell": {"name": "cell 6, site 176", "atoms_with_no_defect": "In72 O108", "side_Å": 13.45, "film's_density_g/cm³": 6.77}, "charge": "−1", "hydrogen_is": "a hydroxyl", "atoms_within_4_Å_of_the_defect_or_described_below,_by_their_numbers_in_this_cell,_xyz_in_Å": "H 180: 0.00 0.00 0.00; O 98: -0.30 -0.91 0.20; O 149: 0.22 1.83 -0.70; In 23: 1.64 0.56 -1.91; In 67: 1.28 -2.34 0.50; In 16: -1.84 -0.95 1.78; In 13: -1.13 2.18 1.20; O 153: 2.52 -0.91 -0.57; O 94: -0.60 0.66 2.71; In 12: -1.31 -2.08 -1.49; O 154: 0.13 -0.73 -2.80; O 135: -2.71 0.89 0.55; O 176: 2.30 1.38 1.43; O 170: -2.62 -2.11 0.20; O 119: 1.78 -1.61 2.48; O 167: 0.63 -3.03 -1.57; In 48: 1.68 0.55 3.16; In 42: 1.90 3.15 0.23; O 148: -2.65 -0.82 -2.42; O 101: 3.14 1.88 -1.09; In 60: 3.87 0.47 0.39; O 93: -2.14 1.97 -2.63; In 66: -1.26 0.47 -3.77; In 65: 2.93 0.69 -4.53", "about_this_form": ["In r²SCAN this form's highest filled level lies over the conduction edge or within 0.3 eV of it, so in a larger cell the band may take its electrons.", "Its H is bonded as at charge +1, and metals nearby trap the two further electrons. Except in Ga-rich films with no In, such forms nearly always lie over their site's form at +1 in HSE06, even with the Fermi level at the conduction edge."], "nuclei": [{"nucleus": "²H of atom 180", "is": "a hydroxyl's H", "neighbours_(and_how_many_O_each_metal_has)": "nearest O at 0.978 and 1.97 Å; its O has In at 2.15 Å (6 O), In at 2.20 Å (6 O), In at 2.29 Å (6 O)", "C_Q_MHz": {"r²SCAN": 0.251, "LAK": 0.251, "HSE06": 0.252}, "η": {"r²SCAN": 0.08, "LAK": 0.08, "HSE06": 0.08}}, {"nucleus": "¹⁷O of atom 98", "is": "a hydroxyl's O", "neighbours_(and_how_many_O_each_metal_has)": "In at 2.15 Å (6 O), In at 2.20 Å (6 O), In at 2.29 Å (6 O); H at 0.978 Å", "from_the_defect_Å": 0.98, "in_the_perfect_film": "In at 2.12 Å (6 O), In at 2.20 Å (6 O), In at 2.20 Å (5 O), In at 2.22 Å (6 O)", "moved_from_there_Å": 0.13, "in_the_perfect_film_in_r²SCAN": {"C_Q_MHz": -1.08, "η": 0.94}, "C_Q_MHz": {"r²SCAN": -6.32, "LAK": -6.59, "HSE06": -6.29}, "η": {"r²SCAN": 0.17, "LAK": 0.14, "HSE06": 0.2}}, {"nucleus": "¹¹⁵In of atom 23", "is": "a metal with a share of the trapped electrons", "neighbours": "O at 2.16, 2.17, 2.18 and 2.26 Å; nearest metal In at 2.92 Å", "from_the_defect_Å": 2.58, "in_the_perfect_film": "O at 2.07, 2.10, 2.11, 2.22, 2.25 and 2.57 Å; nearest metal In at 3.05 Å", "moved_from_there_Å": 1.07, "s_electrons_gained_in_r²SCAN": 0.12, "in_the_perfect_film_in_r²SCAN": {"C_Q_MHz": -171, "η": 0.61}, "C_Q_MHz": {"r²SCAN": -171, "LAK": 174, "HSE06": 181}, "η": {"r²SCAN": 0.92, "LAK": 0.86, "HSE06": 0.97}}, {"nucleus": "¹¹⁵In of atom 65", "is": "a metal with a share of the trapped electrons", "neighbours": "O at 2.13, 2.13, 2.21 and 2.27 Å; nearest metal In at 2.92 Å", "from_the_defect_Å": 5.44, "in_the_perfect_film": "O at 2.09, 2.09, 2.10 and 2.13 Å; nearest metal In at 3.28 Å", "moved_from_there_Å": 0.19, "s_electrons_gained_in_r²SCAN": 0.09, "in_the_perfect_film_in_r²SCAN": {"C_Q_MHz": -279, "η": 0.91}, "C_Q_MHz": {"r²SCAN": -154, "LAK": -172, "HSE06": -174}, "η": {"r²SCAN": 0.57, "LAK": 0.49, "HSE06": 0.52}}], "other_atoms_within_4_Å": {"columns": "the atom (and its neighbours), its distance from the defect in Å, C_Q in MHz in the perfect film in r²SCAN, the same here in r²SCAN, LAK and HSE06, and η here in r²SCAN", "rows": ["O 149 (In4) 1.97 2.14 -2.78 -2.61 -2.89 0.96", "In 67 (6 O) 2.71 155 85 83 89 0.51", "In 16 (6 O) 2.73 -110 132 130 140 0.73", "In 13 (6 O) 2.73 152 197 195 205 0.73", "O 153 (In4) 2.74 3.42 2.52 2.36 2.68 0.53", "O 94 (In4) 2.85 -1.04 1.32 1.26 1.36 0.58", "In 12 (6 O, was 5 O) 2.88 -176 -213 -211 -221 0.37", "O 154 (In4, was In3) 2.90 4.42 2.78 2.57 2.89 0.36", "O 135 (In4) 2.90 -2.32 -2.09 1.96 -2.24 0.99", "O 176 (In3, was In4) 3.04 3.07 4.93 4.54 5.21 0.46", "O 170 (In3) 3.37 5.28 5.49 5.03 5.82 0.33", "O 119 (In4) 3.45 0.92 -1.09 -1.01 -1.20 0.36", "O 167 (In4) 3.47 1.67 -1.40 -1.43 -1.42 0.73", "In 48 (6 O) 3.62 -266 -318 -317 -336 0.74", "In 42 (7 O) 3.68 158 149 148 154 0.53", "O 148 (In4) 3.68 -2.22 -2.44 -2.29 -2.52 0.97", "O 101 (In4) 3.82 -1.79 -1.00 -0.89 -1.03 0.40", "In 60 (6 O) 3.92 -198 157 154 165 0.98", "O 93 (In4) 3.93 2.48 2.51 2.29 2.66 0.37", "In 66 (5 O) 4.00 -191 -116 -116 -123 0.86"]}, "run_times": ["r²SCAN ground state, with core levels and field gradients, in VASP, 2 runs (180 to 181 atoms): 550 to 858 s each on 16 vCPUs (AMD EPYC, Intel Xeon).", "LAK ground state, with core levels and field gradients, in VASP (181 atoms): 981 s on 16 vCPUs (Intel Xeon).", "HSE06 ground state, with core levels and field gradients, in VASP (181 atoms): 3,291 s on 16 vCPUs (AMD EPYC)."]}